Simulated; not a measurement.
{"formula": "Mg6PdCu2", "space_group": "Immm", "property": "orbital make-up of the electronic states", "method": {"name": "r²SCAN, with Löwdin's projections of the states", "program": "our DFT code", "known_error": "In our tests on 61 crystals, our DFT code and VASP agreed within 0.05 eV on a centre and 1 point on a share nine times in ten, but another choice of orbitals often changes a share by 10 to 60% of itself, and typically moves a centre by 0.1 eV, or by 0.3 for an early metal's d and 0.7 for a metal's p."}, "notes": ["Our DFT code projects the states on free atoms' orbitals, made orthogonal by Löwdin's method, and our own script averages over energy, so counts and shares are approximate.", "A shell's centre is the mean energy of the middle 80% of its filled states, over all its element's atoms, and its marks are the means around their 10% and 90% points. Its count includes its share of the bonds, so a formally empty shell has one too.", "Energies are from the Fermi level, and states are counted down to −12 eV. A shell may have gaps between its marks, so its centre is a mean and needn't be a level. Weight in a distant band can pull a mark far out, and the centre too.", "Densities of states are of both spins, and are converged to about 5%, except beside narrow peaks and in dips. Those at the Fermi level are averaged over about 0.1 eV, so beside a steep edge they take in its tail."], "caution": "Some of these results are doubtful; see the notes after them.", "values": {"filled_shells": {"Pd 4d": {"electrons_per_atom": 9.7, "centre_eV": -3.1, "lower_mark_eV": -3.9, "upper_mark_eV": -2.2}, "Cu 3d": {"electrons_per_atom": 9.9, "centre_eV": -3.34, "lower_mark_eV": -4.0, "upper_mark_eV": -2.6}}, "states_at_the_fermi_level_per_eV_per_atom": 0.38, "mean_states_per_eV_per_atom_in_ranges_from_the_fermi_level": {"−1.5 to 0 eV": 0.36, "−0.3 to 0 eV": 0.4, "0 to 0.3 eV": 0.32, "0 to 1.5 eV": 0.3}, "shares_at_the_fermi_level_percent": {"Pd 4d": 4, "Cu 3d": 3, "the rest": 92}, "states_at_the_fermi_level_per_eV_per_atom_of_its_element": {"Pd 4d": 0.15, "Cu 3d": 0.06}}, "structure": {"cell": {"a": 8.246, "b": 8.599, "c": 9.11}, "sites": [["Mg", "8l", 0, 0.2871, 0.3313], ["Mg", "8m", 0.1917, 0, 0.2487], ["Mg", "8n", 0.1827, 0.2783, 0], ["Pd", "2a", 0, 0, 0], ["Pd", "2c", 0.5, 0.5, 0], ["Cu", "4e", 0.3469, 0, 0], ["Cu", "4j", 0.5, 0, 0.3693]], "relaxed_in": "r²SCAN", "starting_structure": "a calculated one from the Alexandria database"}, "ground_state": {"method": "r²SCAN", "program": "our DFT code", "energy_above_hull_meV_per_atom": 42, "magnetic_order": "none"}, "notes_on_the_results": {"notes": ["Within 1.5 eV of the Fermi level the density of states, per eV and atom and averaged over about 0.1 eV, is highest (0.41) at −0.10 eV. Within 1.5 eV of the Fermi level it is lowest (0.25) at +0.35 eV.", "The rest of the states lies in shells that aren't named, such as most elements' outer s, or in no orbital, as between the atoms. At the Fermi level it is so large that the named shells are a poor description. Most metals' empty p shells aren't projected on, so their neighbours' counts and shares take in part of that weight."]}, "run_times": {"this_property": ["Our DFT code, r²SCAN single point with density of states (18 atoms, 6×6×6 k-mesh, 11×11×11 k-mesh for the density of states): 38 s on 16 vCPUs (AMD EPYC)."]}}